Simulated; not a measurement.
{"formula": "LiSrGaN2", "space_group": "C2/m", "property": "infrared spectrum", "method": {"name": "r²SCAN, from the harmonic vibrations at Γ and the Born charges", "program": "dft", "known_error": "In our tests of r²SCAN on 200 measured infrared and Raman lines of 41 crystals, half of the frequencies were within 1.6% and nine in ten within 7%, soft ones worst, but no intensity was compared with a measurement."}, "notes": ["By symmetry, the optical modes are 24Ag + 21Bg, seen in Raman spectra alone; and 18Au + 24Bu, seen in infrared spectra alone.", "Only a few kinds of bond are examined in naming a mode's motion, so it may also stretch others.", "The lines are at their harmonic, transverse frequencies. Stability away from Γ wasn't calculated. Intensities are areas, averaged over directions and for a mole of the formula as it's written. A relative one has the largest as 100, and is null where symmetry forbids the line. Brackets give the direction of the field that is absorbed. Only the main shares of the kinetic energy are given.", "The remaining notes are on the crystal's structure and ground state.", "The gap in r²SCAN is typically 20 to 30% too narrow, by our tests."], "caution": "Some of these results are doubtful; see the notes after them.", "values": {"infrared_active_lines": 42, "strongest_line_cm-1": 341, "its_intensity_km_per_mol": 441, "total_intensity_km_per_mol": 4375, "highest_polar_longitudinal_frequency_cm-1": 737, "lines": [{"frequency_cm-1": 71, "symmetry": "Bg", "relative_intensity": null, "raman_active": true, "kinetic_energy": "Sr 87%"}, {"frequency_cm-1": 80, "symmetry": "Au (∥ b)", "relative_intensity": 15, "raman_active": false, "kinetic_energy": "Sr 76%"}, {"frequency_cm-1": 80, "symmetry": "Ag", "relative_intensity": null, "raman_active": true, "kinetic_energy": "Sr 59%, Ga 31%"}, {"frequency_cm-1": 81, "symmetry": "Au (∥ b)", "relative_intensity": 4, "raman_active": false, "kinetic_energy": "Sr 82%"}, {"frequency_cm-1": 84, "symmetry": "Bu (⊥ b)", "relative_intensity": 0, "raman_active": false, "kinetic_energy": "Sr 80%, Ga 15%"}, {"frequency_cm-1": 94, "symmetry": "Bu (⊥ b)", "relative_intensity": 6, "raman_active": false, "kinetic_energy": "Sr 88%"}, {"frequency_cm-1": 94, "symmetry": "Bg", "relative_intensity": null, "raman_active": true, "kinetic_energy": "Ga 54%, Sr 24%, N 17%"}, {"frequency_cm-1": 106, "symmetry": "Ag", "relative_intensity": null, "raman_active": true, "kinetic_energy": "Sr 73%, Ga 19%"}, {"frequency_cm-1": 118, "symmetry": "Au (∥ b)", "relative_intensity": 11, "raman_active": false, "kinetic_energy": "Sr 70%, Ga 22%"}, {"frequency_cm-1": 119, "symmetry": "Bg", "relative_intensity": null, "raman_active": true, "kinetic_energy": "Sr 92%"}, {"frequency_cm-1": 122, "symmetry": "Bu (⊥ b)", "relative_intensity": 13, "raman_active": false, "kinetic_energy": "Sr 70%, Ga 22%"}, {"frequency_cm-1": 125, "symmetry": "Ag", "relative_intensity": null, "raman_active": true, "kinetic_energy": "Ga 65%"}, {"frequency_cm-1": 129, "symmetry": "Bg", "relative_intensity": null, "raman_active": true, "kinetic_energy": "Sr 73%, Ga 19%"}, {"frequency_cm-1": 142, "symmetry": "Ag", "relative_intensity": null, "raman_active": true, "kinetic_energy": "Sr 77%, Ga 16%"}, {"frequency_cm-1": 142, "symmetry": "Bg", "relative_intensity": null, "raman_active": true, "kinetic_energy": "Sr 80%, Ga 16%"}, {"frequency_cm-1": 148, "symmetry": "Bu (⊥ b)", "relative_intensity": 3, "raman_active": false, "kinetic_energy": "Sr 46%, Ga 39%"}, {"frequency_cm-1": 155, "symmetry": "Bu (⊥ b)", "relative_intensity": 10, "raman_active": false, "kinetic_energy": "Ga 52%, Sr 37%"}, {"frequency_cm-1": 156, "symmetry": "Ag", "relative_intensity": null, "raman_active": true, "kinetic_energy": "Sr 84%"}, {"frequency_cm-1": 160, "symmetry": "Bu (⊥ b)", "relative_intensity": 6, "raman_active": false, "kinetic_energy": "Sr 80%"}, {"frequency_cm-1": 161, "symmetry": "Ag", "relative_intensity": null, "raman_active": true, "kinetic_energy": "Sr 42%, Ga 39%, N 16%"}, {"frequency_cm-1": 162, "symmetry": "Bg", "relative_intensity": null, "raman_active": true, "kinetic_energy": "Sr 67%, Ga 27%"}, {"frequency_cm-1": 163, "symmetry": "Au (∥ b)", "relative_intensity": 4, "raman_active": false, "kinetic_energy": "Ga 56%, N 25%, Sr 16%"}, {"frequency_cm-1": 181, "symmetry": "Bg", "relative_intensity": null, "raman_active": true, "kinetic_energy": "Ga 41%, Sr 39%, N 15%"}, {"frequency_cm-1": 186, "symmetry": "Ag", "relative_intensity": null, "raman_active": true, "kinetic_energy": "Ga 63%, Sr 26%"}, {"frequency_cm-1": 188, "symmetry": "Bu (⊥ b)", "relative_intensity": 3, "raman_active": false, "kinetic_energy": "Ga 67%, Sr 21%"}, {"frequency_cm-1": 197, "symmetry": "Bg", "relative_intensity": null, "raman_active": true, "kinetic_energy": "Ga 42%, N 33%, Sr 17%"}, {"frequency_cm-1": 200, "symmetry": "Au (∥ b)", "relative_intensity": 1, "raman_active": false, "kinetic_energy": "Ga 81%"}, {"frequency_cm-1": 204, "symmetry": "Bu (⊥ b)", "relative_intensity": 19, "raman_active": false, "kinetic_energy": "Sr 51%, Ga 27%"}, {"frequency_cm-1": 214, "symmetry": "Au (∥ b)", "relative_intensity": 1, "raman_active": false, "kinetic_energy": "Ga 79%"}, {"frequency_cm-1": 222, "symmetry": "Bg", "relative_intensity": null, "raman_active": true, "kinetic_energy": "Ga 80%"}, {"frequency_cm-1": 235, "symmetry": "Ag", "relative_intensity": null, "raman_active": true, "kinetic_energy": "Ga 76%, Sr 16%"}, {"frequency_cm-1": 245, "symmetry": "Bu (⊥ b)", "relative_intensity": 4, "raman_active": false, "kinetic_energy": "Ga 68%"}, {"frequency_cm-1": 247, "symmetry": "Bg", "relative_intensity": null, "raman_active": true, "kinetic_energy": "N 68%, Ga 26%"}, {"frequency_cm-1": 269, "symmetry": "Bu (⊥ b)", "relative_intensity": 34, "raman_active": false, "kinetic_energy": "Li 40%, N 32%"}, {"frequency_cm-1": 272, "symmetry": "Ag", "relative_intensity": null, "raman_active": true, "kinetic_energy": "Ga 74%, N 24%"}, {"frequency_cm-1": 276, "symmetry": "Au (∥ b)", "relative_intensity": 18, "raman_active": false, "kinetic_energy": "N 70%, Li 16%"}, {"frequency_cm-1": 307, "symmetry": "Ag", "relative_intensity": null, "raman_active": true, "kinetic_energy": "N 61%, Ga 31%"}, {"frequency_cm-1": 312, "symmetry": "Bg", "relative_intensity": null, "raman_active": true, "kinetic_energy": "N 92%"}, {"frequency_cm-1": 318, "symmetry": "Au (∥ b)", "relative_intensity": 40, "raman_active": false, "kinetic_energy": "N 91%"}, {"frequency_cm-1": 322, "symmetry": "Bu (⊥ b)", "relative_intensity": 51, "raman_active": false, "kinetic_energy": "N 58%, Ga 23%, Li 18%"}, {"frequency_cm-1": 337, "symmetry": "Ag", "relative_intensity": null, "raman_active": true, "kinetic_energy": "N 69%, Li 15%"}, {"frequency_cm-1": 341, "symmetry": "Bu (⊥ b)", "relative_intensity": 100, "raman_active": false, "kinetic_energy": "N 82%"}, {"frequency_cm-1": 344, "symmetry": "Bg", "relative_intensity": null, "raman_active": true, "kinetic_energy": "N 77%, Ga 22%"}, {"frequency_cm-1": 359, "symmetry": "Au (∥ b)", "relative_intensity": 17, "raman_active": false, "kinetic_energy": "N 74%, Ga 23%"}, {"frequency_cm-1": 360, "symmetry": "Ag", "relative_intensity": null, "raman_active": true, "kinetic_energy": "N 65%, Li 29%"}, {"frequency_cm-1": 362, "symmetry": "Bu (⊥ b)", "relative_intensity": 98, "raman_active": false, "kinetic_energy": "N 51%, Li 33%"}, {"frequency_cm-1": 377, "symmetry": "Ag", "relative_intensity": null, "raman_active": true, "kinetic_energy": "Li 46%, N 36%, Ga 18%"}, {"frequency_cm-1": 387, "symmetry": "Bu (⊥ b)", "relative_intensity": 67, "raman_active": false, "kinetic_energy": "N 61%, Li 28%"}, {"frequency_cm-1": 390, "symmetry": "Bg", "relative_intensity": null, "raman_active": true, "kinetic_energy": "Li 66%, Ga 16%, N 15%"}, {"frequency_cm-1": 393, "symmetry": "Bu (⊥ b)", "relative_intensity": 4, "raman_active": false, "kinetic_energy": "N 82%"}, {"frequency_cm-1": 395, "symmetry": "Ag", "relative_intensity": null, "raman_active": true, "kinetic_energy": "N 76%", "motion": "stretches Ga–N"}, {"frequency_cm-1": 398, "symmetry": "Au (∥ b)", "relative_intensity": 43, "raman_active": false, "kinetic_energy": "N 40%, Li 38%, Ga 21%"}, {"frequency_cm-1": 402, "symmetry": "Bg", "relative_intensity": null, "raman_active": true, "kinetic_energy": "Li 54%, N 35%"}, {"frequency_cm-1": 406, "symmetry": "Ag", "relative_intensity": null, "raman_active": true, "kinetic_energy": "N 55%, Li 39%"}, {"frequency_cm-1": 410, "symmetry": "Au (∥ b)", "relative_intensity": 12, "raman_active": false, "kinetic_energy": "Li 52%, N 36%"}, {"frequency_cm-1": 416, "symmetry": "Bu (⊥ b)", "relative_intensity": 31, "raman_active": false, "kinetic_energy": "Li 49%, N 37%"}, {"frequency_cm-1": 445, "symmetry": "Bg", "relative_intensity": null, "raman_active": true, "kinetic_energy": "Li 59%, N 38%", "motion": "stretches Li–N"}, {"frequency_cm-1": 449, "symmetry": "Ag", "relative_intensity": null, "raman_active": true, "kinetic_energy": "N 54%, Li 43%"}, {"frequency_cm-1": 459, "symmetry": "Au (∥ b)", "relative_intensity": 3, "raman_active": false, "kinetic_energy": "Li 56%, N 40%"}, {"frequency_cm-1": 463, "symmetry": "Bu (⊥ b)", "relative_intensity": 26, "raman_active": false, "kinetic_energy": "N 70%, Li 22%", "motion": "stretches Ga–N"}, {"frequency_cm-1": 463, "symmetry": "Ag", "relative_intensity": null, "raman_active": true, "kinetic_energy": "Li 63%, N 34%"}, {"frequency_cm-1": 472, "symmetry": "Bg", "relative_intensity": null, "raman_active": true, "kinetic_energy": "N 55%, Li 41%", "motion": "stretches Li–N"}, {"frequency_cm-1": 480, "symmetry": "Au (∥ b)", "relative_intensity": 45, "raman_active": false, "kinetic_energy": "Li 59%, N 39%", "motion": "stretches Li–N"}, {"frequency_cm-1": 483, "symmetry": "Ag", "relative_intensity": null, "raman_active": true, "kinetic_energy": "Li 66%, N 31%", "motion": "stretches Li–N"}, {"frequency_cm-1": 485, "symmetry": "Bu (⊥ b)", "relative_intensity": 4, "raman_active": false, "kinetic_energy": "N 50%, Li 44%", "motion": "stretches Ga–N and Li–N"}, {"frequency_cm-1": 487, "symmetry": "Bg", "relative_intensity": null, "raman_active": true, "kinetic_energy": "N 93%", "motion": "stretches Ga–N"}, {"frequency_cm-1": 490, "symmetry": "Bu (⊥ b)", "relative_intensity": 40, "raman_active": false, "kinetic_energy": "Li 52%, N 42%"}, {"frequency_cm-1": 494, "symmetry": "Bu (⊥ b)", "relative_intensity": 57, "raman_active": false, "kinetic_energy": "Li 62%, N 30%", "motion": "stretches Li–N"}, {"frequency_cm-1": 507, "symmetry": "Bg", "relative_intensity": null, "raman_active": true, "kinetic_energy": "N 59%, Li 34%", "motion": "stretches Ga–N and Li–N"}, {"frequency_cm-1": 512, "symmetry": "Au (∥ b)", "relative_intensity": 36, "raman_active": false, "kinetic_energy": "N 77%, Li 17%", "motion": "stretches Ga–N"}, {"frequency_cm-1": 512, "symmetry": "Au (∥ b)", "relative_intensity": 19, "raman_active": false, "kinetic_energy": "N 66%, Li 30%", "motion": "stretches Ga–N"}, {"frequency_cm-1": 516, "symmetry": "Ag", "relative_intensity": null, "raman_active": true, "kinetic_energy": "Li 57%, N 39%"}, {"frequency_cm-1": 531, "symmetry": "Ag", "relative_intensity": null, "raman_active": true, "kinetic_energy": "N 80%, Li 16%", "motion": "stretches Ga–N"}, {"frequency_cm-1": 534, "symmetry": "Bu (⊥ b)", "relative_intensity": 0, "raman_active": false, "kinetic_energy": "N 75%, Li 18%", "motion": "stretches Ga–N"}, {"frequency_cm-1": 536, "symmetry": "Bg", "relative_intensity": null, "raman_active": true, "kinetic_energy": "Li 58%, N 36%", "motion": "stretches Li–N and Ga–N"}, {"frequency_cm-1": 538, "symmetry": "Au (∥ b)", "relative_intensity": 0, "raman_active": false, "kinetic_energy": "Li 57%, N 38%"}, {"frequency_cm-1": 554, "symmetry": "Ag", "relative_intensity": null, "raman_active": true, "kinetic_energy": "N 89%", "motion": "stretches Ga–N"}, {"frequency_cm-1": 566, "symmetry": "Bu (⊥ b)", "relative_intensity": 16, "raman_active": false, "kinetic_energy": "N 94%", "motion": "stretches Ga–N"}, {"frequency_cm-1": 574, "symmetry": "Bu (⊥ b)", "relative_intensity": 46, "raman_active": false, "kinetic_energy": "N 55%, Li 42%", "motion": "stretches Li–N"}, {"frequency_cm-1": 579, "symmetry": "Ag", "relative_intensity": null, "raman_active": true, "kinetic_energy": "N 72%, Li 27%", "motion": "stretches Ga–N and Li–N"}, {"frequency_cm-1": 600, "symmetry": "Ag", "relative_intensity": null, "raman_active": true, "kinetic_energy": "N 71%, Li 24%", "motion": "stretches Li–N and Ga–N"}, {"frequency_cm-1": 614, "symmetry": "Bg", "relative_intensity": null, "raman_active": true, "kinetic_energy": "N 75%, Li 23%", "motion": "stretches Ga–N"}, {"frequency_cm-1": 616, "symmetry": "Au (∥ b)", "relative_intensity": 12, "raman_active": false, "kinetic_energy": "N 78%, Li 20%", "motion": "stretches Ga–N"}, {"frequency_cm-1": 680, "symmetry": "Bg", "relative_intensity": null, "raman_active": true, "kinetic_energy": "N 75%, Li 22%", "motion": "stretches Ga–N and Li–N"}, {"frequency_cm-1": 680, "symmetry": "Au (∥ b)", "relative_intensity": 44, "raman_active": false, "kinetic_energy": "N 75%, Li 21%", "motion": "stretches Ga–N and Li–N"}, {"frequency_cm-1": 712, "symmetry": "Bu (⊥ b)", "relative_intensity": 30, "raman_active": false, "kinetic_energy": "N 82%, Li 16%", "motion": "stretches Ga–N and Li–N"}, {"frequency_cm-1": 730, "symmetry": "Ag", "relative_intensity": null, "raman_active": true, "kinetic_energy": "N 83%", "motion": "stretches Ga–N"}]}, "structure": {"cell": {"a": 6.071, "b": 10.126, "c": 12.654, "beta": 91.32}, "sites": [["Li", "4i", 0.0936, 0, 0.4177], ["Li", "8j", 0.1299, 0.1829, 0.1818], ["Sr", "4g", 0, 0.3193, 0], ["Sr", "4h", 0, 0.3338, 0.5], ["Sr", "4i", 0.4469, 0, 0.243], ["Ga", "4i", 0.1081, 0, 0.9115], ["Ga", "8j", 0.1515, 0.1626, 0.6879], ["N", "4i", 0.2181, 0, 0.066], ["N", "4i", 0.2486, 0, 0.6096], ["N", "8j", 0.1733, 0.178, 0.3502], ["N", "8j", 0.2027, 0.1593, 0.8429]], "relaxed_in": "r²SCAN", "starting_structure": "a measured one from the Crystallography Open Database"}, "ground_state": {"method": "r²SCAN", "program": "dft", "energy_above_hull_meV_per_atom": 0, "magnetic_order": "none"}, "notes_on_the_results": {"notes": ["The second strongest line, at 362 cm⁻¹, is 98% as strong as the strongest, so a small error could make them change places.", "The Born charges, as means over directions and each element's atoms, are 0.88 for Li, 2.55 for Sr, 2.36 for Ga and −2.90 for N. A line's dipole needn't follow from the mean Born charges, since their principal values run from 2.20 to 3.14 for Sr, from 1.88 to 2.69 for Ga and from −3.59 to −2.35 for N."]}, "run_times": {"this_property": ["r²SCAN DFPT Γ-point phonons, permittivity and Born charges with their ground state (30 atoms, 42 k-points, further k-points of its own for the field's response): 67 s on 16 vCPUs (AMD EPYC)."]}}